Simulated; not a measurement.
{"film": "amorphous In₂O₃", "defect": "one added H", "method": "Plane-wave PAW DFT in VASP 6.6.1, with the potentials In_d, Ga_d_GW, Zn, O and H, at 450 eV, in a periodic amorphous cell of about 72 metal atoms, made self-consistent at the one k-point (¼, ¼, ¼). Each run begins with a rough one in PBEsol, which in a charged cell gives a BRMIX warning, as it starts from neutral atoms. Every run is a single point at a structure that r²SCAN relaxed in our DFT code, in a cell that a learned potential had quenched. A defect's structure is a minimum from a search about one site. It needn't be the lowest there, nor its charge the stable one. The cell has one defect for about 100 O, and a uniform background cancels any charge. Its O are matched to the perfect film's by the least movement, which also names any vacant site, and a distance from the defect is from the nearest of that site and its H. r²SCAN and LAK are meta-GGAs, and HSE06 is a screened hybrid. A shift is a core electron's binding energy, as XPS sees it, less its element's mean in the perfect cell. An initial-state shift has no hole, and is that of the depth of r²SCAN's 1s level, for the metals too. A shift with the hole comes from the cost in total energy of taking an electron from one atom's O 1s, In 3d, Ga 2p or Zn 2p shell and out of the cell, while the valence electrons relax, without spin, and the atoms and the other core electrons are held. That cost less the 1s level's depth is set against its mean over eight O, or two atoms of that metal, drawn at random from the perfect cell, and the difference is added to the initial-state shift. A defect's cell is aligned with the perfect one on the levels of the half of the atoms that lie furthest from the defect. The atoms described are any hydroxyl's O, the nearest metal to any H on metal and, where electrons are trapped, the nearby metal or pair of metals whose spheres gain most s electrons in r²SCAN. Beside an H, those must also match the metals that hold the electrons in our DFT code. If that leaves no O or no metal, the most changed one is added, which is that within 4 Å whose 1s level the defect moves most, up or down. In, Ga and Zn count as bonded to O within 2.65, 2.35 and 2.5 Å, and to H within 2.45, 2.2 and 2.25, and H to O within 1.3.", "film's_making": "The film is modelled by 7 cubic, periodic and stoichiometric cells of 180 atoms, with no surface and no hydrogen of their own. A learned potential cooled each from a melt, at 30 K/ps from 1,900 to 700 K, at no pressure. Most compositions were cooled more slowly, but those like this one then tend to crystallise. 5 more of this film's cells were dropped for beginning to crystallise. r²SCAN relaxed the cells to zero pressure, though a cube keeps a shear stress of about 1 GPa, and aged them: it put a vacancy (neutral, and +2) or a proton at each O, or a hydride beside each metal atom, relaxed, undid that and relaxed again, and kept any form that was over 0.04 eV lower with no O–O or metal–metal bond. A wider search can still find lower ones. A sputtered or ALD film isn't made so, and its structure may differ.", "known_errors": "An initial-state shift can have the wrong sign beside a defect: in our first 450 or so defects, r²SCAN's hole added 0.4 to 1.0 eV at a hydroxyl, and took 0.3 to 1.0 eV from a metal with trapped electrons, 0.2 ± 0.1 from a hydride's metal and 0.1 ± 0.2 from an O beside a vacancy. Beside a charged defect that was alone, with no free carriers, the shifts would be roughly 0.2 eV higher for each positive charge and lower for each negative one, which can be 100% of them, and that isn't added. The few drawn atoms leave the zero of the shifts with a hole unsure by about 0.04 eV, or 8% of a shift of 0.5 eV. In five defects' cells, a cutoff of 600 eV or four k-points moved r²SCAN's shifts by at most 0.01 eV, or 2% of their mean size. Between gases, such shifts were within about 5% of those of PySCF with all electrons, though each metal had only two or three gases. No larger cell was tried, and no second code has repeated a film.", "lab_check": "Against hydroxyls' measured O 1s shifts in eight crystalline hydroxides and oxyhydroxides, r²SCAN's were 14% (0.16 eV) off on average, mostly too small, which passes our bar of 25%. LAK's and HSE06's were 12% off. In amorphous InGaZnO₄, ZnGa₂O₄ and ZnAl₂O₄, seven separations of O 1s from a metal's line, less the same in that metal's own oxide, were 92% (0.23 eV) off in r²SCAN, which misses that bar, though the sources themselves scatter by 0.1 to 0.3 eV. The shifts of metal–metal bonds in GaSe and InSe had the right sign and were 33% too small, but are too few for a test. No shift at a vacancy or a hydride was checked.", "series": "XPS shifts: added H atoms in amorphous In₂O₃", "cell": {"name": "cell 6, site 162", "atoms_with_no_defect": "In72 O108", "side_Å": 13.45, "film's_density_g/cm³": 6.77}, "charge": "+1", "hydrogen_is": "a hydroxyl", "atoms_within_4_Å_of_the_defect_or_described_below,_by_their_numbers_in_this_cell,_xyz_in_Å": "H 180: 0.00 0.00 0.00; O 163: -0.37 -0.81 -0.42; O 84: -0.26 1.72 -0.40; In 28: -1.83 0.60 -1.43; In 40: 1.24 -1.98 -1.40; In 50: -0.99 -2.30 1.16; In 24: 1.21 1.94 -1.86; O 179: -1.63 -0.69 2.42; O 136: 1.59 -0.05 -2.61; O 122: 0.52 -3.31 0.06; O 75: -3.42 0.09 -0.15; O 76: 3.14 -1.72 -0.40; O 80: -0.92 1.17 -3.29; O 127: 1.72 0.30 3.22; In 52: -1.48 3.39 0.02; In 32: -3.23 0.52 1.96; O 91: -2.39 2.45 1.71; O 112: -2.39 -3.01 -0.31; In 47: -0.08 -0.44 3.87; O 134: 0.14 -2.64 2.93", "atoms": [{"line": "O 1s of atom 163", "is": "a hydroxyl's O", "neighbours_(and_how_many_O_each_metal_has)": "In at 2.22 Å (6 O), In at 2.25 Å (6 O), In at 2.27 Å (6 O); H at 0.985 Å", "from_the_defect_Å": 0.98, "in_the_perfect_film": "In at 2.03 Å (5 O), In at 2.06 Å (6 O), In at 2.12 Å (6 O)", "moved_from_there_Å": 0.17, "initial-state_shift_in_r²SCAN_eV": 0.94, "of_which_the_change_from_the_perfect_film_eV": 1.63, "shift_with_the_hole_eV": {"r²SCAN": 1.65, "LAK": 1.78, "HSE06": 1.66}}, {"line": "In 3d of atom 28", "is": "the most changed metal within 4 Å", "neighbours": "O at 2.10, 2.14, 2.18, 2.27, 2.32 and 2.39 Å; nearest metal In at 3.15 Å", "from_the_defect_Å": 2.4, "in_the_perfect_film": "O at 2.03, 2.12, 2.14, 2.16 and 2.42 Å; nearest metal In at 3.20 Å", "moved_from_there_Å": 0.37, "initial-state_shift_in_r²SCAN_eV": 0.67, "of_which_the_change_from_the_perfect_film_eV": 0.44, "shift_with_the_hole_eV": {"r²SCAN": 0.62, "LAK": 0.65, "HSE06": 0.63}}], "other_atoms_within_4_Å": {"columns": "the atom (and its neighbours), its distance from the defect in Å, its initial-state shift in r²SCAN, and the change in that from the perfect film, in eV", "rows": ["O 84 (In3) 1.78 -0.08 0.22", "In 40 (6 O) 2.72 0.34 0.37", "In 50 (6 O) 2.75 -0.31 0.26", "In 24 (4 O) 2.94 0.49 0.15", "O 179 (In4) 3.00 0.04 0.07", "O 136 (In4) 3.05 0.46 0.08", "O 122 (In3) 3.36 -0.36 0.28", "O 75 (In4) 3.42 0.42 0.06", "O 76 (In3) 3.60 -0.21 0.04", "O 80 (In4) 3.61 0.60 0.10", "O 127 (In3) 3.66 -0.69 0.02", "In 52 (5 O) 3.70 0.05 0.31", "In 32 (6 O) 3.81 -0.18 0.01", "O 91 (In4) 3.83 0.46 0.06", "O 112 (In4) 3.85 -0.22 0.11", "In 47 (6 O) 3.90 -0.26 0.00", "O 134 (In4) 3.95 -0.57 0.06"]}, "initial-state_shifts_in_r²SCAN_of_the_cell's_107_O_other_than_a_hydroxyl's": {"mean_change_from_the_perfect_film_of_the_11_within_4_Å_eV": 0.1, "greatest_eV": {"here": 0.79, "at_the_same_sites_in_the_perfect_film": 0.74}, "number_over_+0.8_eV": {"here": 0, "at_the_same_sites_in_the_perfect_film": 0}}, "rough_addition_to_the_shifts_beside_the_defect_if_it_were_alone,_with_no_background_or_free_carriers,_as_a_point_charge_in_the_film's_calculated_static_permittivity_eV": 0.16, "mean_seconds_for_one_hole_on_16_vCPUs,_with_the_last_two_starting_from_r²SCAN's_orbitals": {"the start in PBEsol": 208, "r²SCAN": 314, "LAK": 449, "HSE06": 2109}, "run_times": ["r²SCAN ground state, with core levels and field gradients, in VASP, 2 runs (180 to 181 atoms): 550 to 702 s each on 16 vCPUs (AMD EPYC).", "single points with a core hole in r²SCAN, then LAK, then HSE06, in VASP, 2 runs (181 atoms): 2,701 to 3,463 s each on 16 vCPUs (Intel Xeon).", "LAK ground state, with core levels and field gradients, in VASP (181 atoms): 820 s on 16 vCPUs (AMD EPYC).", "HSE06 ground state, with core levels and field gradients, in VASP (181 atoms): 3,160 s on 16 vCPUs (AMD EPYC)."]}